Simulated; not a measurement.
{"formula": "HgFeBr4", "space_group": "P-42c", "property": "effective masses", "method": {"name": "r²SCAN+U+rVV10 without spin–orbit coupling or phonons, as the bare bands' conductivity masses, averaged over each edge's carriers at 300 K", "program": "The DFT code and BoltzTraP2 26.3.1", "known_error": "We have no test on magnets, whose masses depend strongly on the functional and the U."}, "notes": ["A carrier's mass is the harmonic mean over directions.", "The distance to the next band is the least at one k-point, among the states within 0.1 eV of the edge.", "The moments are held in their order, which a real crystal may have lost at 300 K. Another order, even of nearly the same energy, can halve or double a heavy mass.", "Values are capped at 50 mₑ. A heavier mass is only rough, and the interpolation's noise can make it far too light.", "These masses can depend strongly on the U, and with the same U two codes differed by a quarter in one of our tests. Real carriers in such a crystal may hop as small polarons, which are left out.", "The remaining notes are on the crystal's structure and ground state.", "In our tests on five chlorides and bromides, the gap in r²SCAN with a U was up to 1.5 eV too narrow.", "r²SCAN+U+rVV10 can choose the wrong magnetic order, or give one to a crystal that really has none."], "caution": "The crystal's structure or ground state is in some doubt; see the notes after the results.", "structure": {"cell": {"a": 5.709, "c": 11.605}, "sites": [["Hg", "2e", 0, 0, 0], ["Fe", "2b", 0.5, 0, 0.25], ["Br", "8n", 0.269, 0.2685, 0.6299]], "relaxed_in": "r²SCAN+U+rVV10 (U = 2.5 eV on Fe)", "starting_structure": "a calculated one from the Alexandria database"}, "values": {"electron_mass_mₑ": 0.36, "electron_density_of_states_mass_mₑ": 0.35, "effective_density_of_conduction_states_at_300_K_per_cm3": 5.3e+18, "conduction_bottom_at": "Γ", "distance_to_the_next_conduction_band_of_its_spin_eV": 0.87, "hole_mass_mₑ": 2.0, "hole_masses_by_direction_mₑ": {"in the ab plane": 1.3, "along c": "over 50"}, "hole_density_of_states_mass_mₑ": 2.6, "effective_density_of_valence_states_at_300_K_per_cm3": 1.1e+20, "valence_top_at": "A", "distance_to_the_next_valence_band_of_its_spin_eV": 0.69}, "ground_state": {"method": "r²SCAN+U+rVV10", "program": "dft", "energy_above_hull_meV_per_atom": 67, "magnetic_order": "antiferromagnetic", "kind_of_order_is_decided_in_this_method": false}, "notes_on_the_results": {"notes": ["Holes, whose edge lies at A: 1.32 mₑ in the ab plane and 210 along c, with a harmonic mean of 1.98. Their density-of-states mass, with all bands and valleys, is 2.61 mₑ. At the edge's own wavevector, the next band of its spin lies 0.77 eV lower. Among the states within 0.1 eV of the edge, that vertical distance falls to about 0.69 eV.", "The remaining notes are on the crystal's structure and ground state.", "The magnetic order is undecided, since the lowest states are too close to rank with confidence."]}, "run_times": {"this_property": ["r²SCAN+U+rVV10 single point with band energies, 6 runs (12 atoms, 128 k-points, spin-polarised): from 27 s (bands at 36 k-points) to 73 s (bands at 320 k-points) on 16 vCPUs, summing to 5.4 min.", "BoltzTraP2, band interpolation and Boltzmann transport (12 atoms, 4 bands, 379 irreducible k-points): 7 s on 4 vCPUs (AMD EPYC).", "Together these used 87 vCPU-minutes."]}}